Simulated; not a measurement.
{"formula": "CaIn2Te4", "space_group": "I422", "property": "electric field gradients and quadrupole couplings", "method": {"name": "r²SCAN+rVV10", "program": "dft", "known_error": "In our tests on 74 crystals, 83 quadrupole couplings of various elements lay typically 10% from the measured ones, and within 25% four times in five, though small ones can be far off."}, "notes": ["The gradients are for atoms at rest. Vzz is the tensor's principal value of largest size. A coupling is the size of eQVzz/h, for the isotope's tabulated quadrupole moment Q (Stone, IAEA, INDC(NDS)-0833, 2021).", "Spin–orbit coupling is left out, which can move the gradients at and beside In and Te. In our tests it moved some heavy elements' by next to nothing, and Bi's in Bi₂Se₃ by over half.", "The remaining notes are on the crystal's structure and ground state.", "Without spin–orbit coupling, a narrow gap in r²SCAN+rVV10 of a compound of Sb, Te, Hg or Tl can be too wide as well as too narrow.", "With spin–orbit coupling a gap in r²SCAN+rVV10 is usually too narrow, so it needn't be nearer the real one than the gap without."], "values": {"sites": {"Ca": {"Vzz_1e21_V_per_m2": 0.24, "asymmetry": 0.0, "isotope": "43Ca", "quadrupole_coupling_size_MHz": 0.24, "highest_NQR_line_MHz": 0.051}, "In": {"Vzz_1e21_V_per_m2": 1.88, "asymmetry": 0.28, "Vzz_axis": "at right angles to c", "isotope": "115In", "quadrupole_coupling_size_MHz": 35.2, "highest_NQR_line_MHz": 5.82}, "Te": {"Vzz_1e21_V_per_m2": -33.9, "asymmetry": 0.21}}}, "structure": {"cell": {"a": 8.174, "c": 7.059}, "sites": [["Ca", "2a", 0, 0, 0], ["In", "4c", 0, 0.5, 0], ["Te", "8j", 0.3109, 0.8109, 0.25]], "relaxed_in": "r²SCAN+rVV10", "starting_structure": "a calculated one from the Materials Project"}, "ground_state": {"method": "r²SCAN+rVV10", "program": "dft", "energy_above_hull_meV_per_atom": 65, "magnetic_order": "none"}, "notes_on_the_results": {"notes": ["By Löwdin's projections, In's p orbital along the axis of Vzz holds 0.60 electrons, and the two across it 0.58 each on average. These counts move charge from anions to cations, so they compare only between sites with like neighbours, and to about 0.03 electron. In our tests an imbalance of under 0.2 electron followed the gradient poorly.", "The remaining notes are on the crystal's structure and ground state.", "Another structure of this formula, one built by analogy with a form of SrIn₂Te₄, in space group Cccm, lies 31 meV per atom below the crystal."]}, "run_times": {"this_property": ["r²SCAN+rVV10 single point with electric field gradients (7 atoms, 192 k-points): 30 s on 4 vCPUs (AMD EPYC).", "r²SCAN+rVV10 single point (7 atoms, 192 k-points): 36 s on 4 vCPUs (AMD EPYC).", "Together these used 4.4 vCPU-minutes."]}}